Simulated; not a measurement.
{"formula": "HfZrFe2", "space_group": "Fm-3m", "property": "magnetic moments under pressure", "method": {"name": "r²SCAN, from cells of slightly less and more volume with the shape and atoms relaxed, at 0 K", "program": "dft", "known_error": "In our tests of r²SCAN on three strongly magnetic metals, the net moment's fall with pressure was within 12% of the measured one in two of them, but three times too small in YFe₂, and in 29 crystals whose d ln m/d ln V was 1 or more, another meta-GGA found no magnetic order in half, and typically differed by a factor of two in the rest."}, "notes": ["The values leave out spin–orbit coupling.", "The remaining notes are on the crystal's structure and ground state.", "r²SCAN puts the magnetic metals Cr, Fe and Co too low in energy beside many of their compounds, so one that has been made can seem unstable, most of all where that element is among its competing phases.", "r²SCAN can give a metal moments that are too large, or that the real one lacks, and can choose the wrong order."], "caution": "The crystal's structure or ground state is in some doubt; see the notes after the results.", "values": {"log_moment_slope_with_log_volume": 3.94, "hydrostatic_bulk_modulus_GPa": 138}, "structure": {"cell": {"a": 6.319}, "sites": [["Hf", "4a", 0, 0, 0], ["Zr", "4b", 0.5, 0.5, 0.5], ["Fe", "8c", 0.25, 0.25, 0.25]], "relaxed_in": "r²SCAN", "starting_structure": "a calculated one from the Materials Project"}, "ground_state": {"method": "r²SCAN", "program": "dft", "energy_above_hull_meV_per_atom": 117, "magnetic_order": "antiferromagnetic"}, "notes_on_the_results": {"notes": ["With 2% less and more volume (steps of 0.02 in ln V), and the shape and atoms relaxed, in the same magnetic order, the pressure changes by +2.94 and −2.57 GPa, which is a bulk modulus of 138 GPa.", "The integral of the spin density's size, which is 0.79 μB per atom, changes by −7.26% when squeezed and by +8.51% when stretched, so d ln m/d ln V is 3.94.", "The remaining notes are on the crystal's structure and ground state.", "In its magnetic order, a distortion strains the crystal by up to 1.0%, which is averaged out in the structure that is given."]}, "run_times": {"this_property": ["r²SCAN relaxation in a fixed cell, 5 runs (8 atoms, 720 k-points, spin-polarised, 1 step): 12 to 36 s each on 16 vCPUs, summing to 1.7 min."]}}